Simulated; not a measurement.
{"formula": "DyAs", "space_group": "Fm-3m", "property": "vacancy", "of": {"defect": "As vacancy", "charge": 0}, "method": {"name": "r²SCAN supercell, relaxed in a fixed cell", "program": "our DFT code", "known_error": "In 25 pure metals the vacancy's energy was 0.3 eV from the measured one on average and up to 1.1 eV off; no alloy or metallic compound was checked, and of magnetic compounds only two oxides, whose O vacancies were 0.3 and 0.9 eV too high."}, "notes": ["It is in a supercell of 54 atoms that repeats every 12.3 Å.", "Its cell was run without spin, so no moment was looked for.", "The 4f electrons of Dy are held in the core, so their moments are left out, and their number can't change beside a vacancy.", "In the compound the chemical potential of As is at most its element's, and wherever it is lower, the vacancy costs less by as much.", "The remaining notes are on the crystal's structure and ground state.", "Dy is calculated as trivalent, with its 4f electrons held in the core, so their moment and levels are left out. Its PAW file is pslibrary's, regenerated with an added f projector that was set by agreement with VASP."], "values": {"formation_energy_with_its_atom_put_in_its_element_eV": 3.72, "the_same_with_no_atom_moved_eV": 3.83, "element_as": "black As (space group Cmce, not its usual form)", "change_of_net_moment_without_4f_moments_muB": null}, "structure": {"cell": {"a": 5.803}, "sites": [["Dy", "4a", 0, 0, 0], ["As", "4b", 0.5, 0.5, 0.5]], "relaxed_in": "r²SCAN", "starting_structure": "a measured one from the Crystallography Open Database"}, "ground_state": {"method": "r²SCAN", "program": "our DFT code", "energy_above_hull_meV_per_atom": 0, "magnetic_order_without_4f_moments": "none"}, "notes_on_the_results": {"notes": ["Relaxing moves the nearest atoms: 6 Dy by 0.07 Å outwards.", "A learned potential (PET-OMat) gave DFT its first guess, and found no other low minimum by pushing the atoms around this vacancy."]}, "run_times": {"this_property": ["The learned potential PET-OMat, relaxations of a supercell with a vacancy (53 atoms, 1 defect position): 22 s on 16 vCPUs (AMD EPYC).", "Our DFT code, r²SCAN relaxation in a fixed cell, 2 runs (16 k-points): 16 s (53 atoms, 4 steps) and 28 s (54 atoms, 3 steps) on 16 vCPUs.", "Our DFT code, r²SCAN single point, 3 runs: from 3 s (2 atoms, 432 k-points) to 38 s (53 atoms, 16 k-points) on 4 vCPUs (AMD EPYC), summing to 46 s.", "Our DFT code, r²SCAN single point (53 atoms, 5×5×5 k-mesh): 32 s on 16 vCPUs (AMD EPYC).", "Together these used 29 vCPU-minutes.", "Its runs, timed or not, include those on the perfect crystal, but not any shared ones behind its element's energy."]}}